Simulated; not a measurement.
{"formula": "NbPd12Zn3", "space_group": "P4/mmm", "property": "electric field gradients and quadrupole couplings", "method": {"name": "r²SCAN", "program": "dft", "known_error": "In our tests on 74 crystals, 83 quadrupole couplings of various elements lay typically 10% from the measured ones, and within 25% four times in five, though small ones can be far off."}, "caution": "Some of these results are doubtful; see the notes after them.", "structure": {"cell": {"a": 3.896, "c": 15.531}, "sites": [["Nb", "1a", 0, 0, 0], ["Pd", "1c", 0.5, 0.5, 0], ["Pd", "1d", 0.5, 0.5, 0.5], ["Pd", "2h", 0.5, 0.5, 0.2502], ["Pd", "4i", 0, 0.5, 0.1246], ["Pd", "4i", 0, 0.5, 0.3762], ["Zn", "1b", 0, 0, 0.5], ["Zn", "2g", 0, 0, 0.2554]], "relaxed_in": "r²SCAN", "starting_structure": "a calculated one from the Alexandria database"}, "values": {"sites": null}, "ground_state": {"method": "r²SCAN", "program": "dft", "energy_above_hull_meV_per_atom": 49, "magnetic_order": "none"}, "notes_on_the_results": {"notes": ["The gradients are for atoms at rest. Vzz is the tensor's principal value of largest size, in 10²¹ V/m², and η its asymmetry. C_Q is the size of eQVzz/h, for ⁹³Nb, which has spin 9/2 and Q = −320 mb (Stone, IAEA, INDC(NDS)-0833, 2021). A site's number counts its element's sites in the structure's order. None is given as a value, since a gradient at Nb didn't settle.", "The gradient at Nb didn't settle, since its Vzz of about −0.13 changes by 0.09 on a coarser mesh of k-points.", "Vzz at other sites: Pd1 −9.73, Pd2 +0.44, Pd3 −2.05, Pd4 −6.91, Pd5 +0.49, Zn1 −0.08, Zn2 +0.38.", "At another element's site that isn't called unsure, a coarser mesh of k-points may change the gradient by up to a quarter, or by 0.04 × 10²¹ V/m² where it is small."]}, "run_times": {"this_property": ["r²SCAN single point with electric field gradients (16 atoms, 768 k-points): 30 s on 16 vCPUs (Intel Xeon).", "r²SCAN single point with electric field gradients (16 atoms, 392 k-points): 64 s on 4 vCPUs (Intel Xeon).", "Together these used 12 vCPU-minutes."]}}